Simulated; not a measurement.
{"material": "amorphous SiO₂/largely crystalline HfO₂ with an oxide layer of 75% B and 25% P", "family": "dipole layers between amorphous silica and largely crystalline hafnia", "design": {"dopant": "P", "codopant": "B", "share": 75}, "added_cations_1e14_per_cm2": {"B": 5.44, "P": 1.81}, "method": "Learned potentials made this structure. NEP89 quenched the two films, and PET-MAD relaxed them, and then, with every mass set to 25 u, melted the middle of the stack at 5000 K, held it at 3200 K for 4.5 ps, cooled it to 1400 K in 9 ps and then to 100 K, and relaxed it. r²SCAN at 500 eV (PAW, Γ point, dipole correction) then relaxed it for up to 12 steps, towards 0.12 eV/Å. Atoms tagged 0 stayed where the potentials put them, and those tagged 2 moved as one body. The undoped stacks' and crystalline oxides' values were calculated beforehand in the DFT code, with the same PAW files. A threshold shift is the vacuum step of a blank, which is the same stack with a layer of HfO₂, less this stack's. In trials with P alone, no chain of bonds joined the silica to the hafnia in 3 of 16 cells. The shift of such a cell is that of two separate faces with the oxide between them, and not of a bonded gate stack.", "check_against_measurements": "This method missed its check: for six elements, differences between mean shifts were 0.32 V off, where 0.25 was allowed and predicting no change gives 0.44. That supports a large change's direction, and not its size. The other quantities are unchecked. No measured shift was compared for B. No measured shift was compared for P.", "limits": "There is no silicon channel, gate metal or fixed charge, and the layer was put at the interface by hand. The potentials have no explicit long-range electrostatics. PET-MAD's energies favour large dipoles more than r²SCAN's do, so it probably exaggerates differences between layers. The slab's free faces can set its gap. The melt's height is fixed by an assumed volume for each oxide, which the added thickness mostly repeats.", "note": "This is one small glass. Its step scatters from glass to glass by 0.6 to 1.2 V, depending on the layer, so only the mean of many is a prediction. A state's shares are as the DFT code divides it among the atoms, and another division would give other shares.", "zero_of_the_shifts": "The blank only adds HfO₂ to HfO₂, which should shift nothing, yet its vacuum step lies 0.26 ± 0.05 V from that of the stack with no layer, for an unknown cause. So the zero of these shifts is unsure by about that much, and those from the blank were mostly more negative than the measured ones.", "threshold_shift_of_all_cells_V": {"mean": -0.31, "standard_error": 0.099, "cells": 124, "mean_from_the_stack_with_no_layer": -0.061}, "r2SCAN": {"vacuum_step_hafnia_less_silica_eV": -0.905, "slab_gap_eV": 3.955, "highest_filled_state_shares": {"O": 0.94, "Si": 0.0, "Hf": 0.06, "P": 0.0, "B": 0.0}, "lowest_empty_state_shares": {"O": 0.42, "Si": 0.0, "Hf": 0.58, "P": 0.0, "B": 0.0}, "threshold_shift_V": -0.683, "largest_force_left_eV_per_angstrom": 0.065, "dopants": {"B": {"effective_coordination_number": 2.96, "oxygen_bond_angstrom": 1.371, "share_of_its_oxygens_on_Si": 0.12, "share_of_its_oxygens_on_Hf": 0.62}, "P": {"effective_coordination_number": 3.96, "oxygen_bond_angstrom": 1.534, "share_of_its_oxygens_on_Si": 0.25, "share_of_its_oxygens_on_Hf": 0.5}}, "Si_O_Si_bridges": 46, "oxygens_on_one_Si": 4, "O_O_bonds": 0}, "structure_from_the_learned_potentials": {"cell_angstrom": [10.5, 10.5, 29.0], "elements": "O Si O O Si O O O O O O O Si Si O O Si Si O O Si O O O O O O Si Si O Si Si O Si Si Si O Si O O O Si Si O O O O O Si Si O O Si Si O O O O O O Si O O O O Si O O O O Si O O O O Hf O O Hf O O O O O O O Hf O O O O O O Hf O O O O Hf O O O Hf Hf O O Hf Hf O O O O O O O O Hf O Hf O Hf Hf O Hf O Hf O Hf O Hf Hf O Hf O O Hf O Hf Hf O O Hf O Hf P O O O O O O B O B O O O O O B O O B P B B", "tags": "1110101000100111000001001001111110110001010111110001001000010100101100101222221122111122212121221122121111222111111212221222212121112121222112111111111111111111111111", "positions_angstrom": [[3.489, 5.166, 12.365], [1.519, 7.672, 11.799], [10.106, 1.779, 11.062], [10.174, 3.996, 5.229], [4.736, 2.145, 11.262], [6.128, 1.006, 5.707], [5.708, 1.565, 10.155], [4.032, 7.667, 8.33], [0.287, 7.834, 7.545], [8.171, 8.088, 7.894], [4.58, 0.819, 12.186], [9.475, 1.37, 5.62], [5.433, 10.312, 6.601], [3.574, 4.204, 9.521], [9.752, 8.521, 9.877], [8.702, 10.097, 11.679], [9.619, 8.668, 8.295], [2.504, 10.096, 6.863], [2.319, 4.42, 5.608], [2.261, 8.677, 6.061], [0.765, 8.012, 6.0], [6.851, 7.06, 9.922], [1.303, 0.606, 6.49], [10.314, 9.224, 5.39], [8.372, 7.515, 11.954], [5.412, 8.695, 6.284], [7.575, 3.194, 5.531], [10.352, 3.362, 11.255], [4.788, 9.701, 11.972], [4.896, 4.965, 10.111], [6.816, 7.392, 11.5], [8.647, 1.088, 11.142], [10.151, 4.12, 9.851], [4.936, 7.294, 7.026], [4.995, 4.952, 11.752], [2.047, 4.971, 11.638], [6.409, 2.52, 7.833], [6.594, 1.3, 8.894], [6.242, 6.45, 7.473], [2.289, 5.014, 10.039], [8.523, 5.543, 8.453], [9.382, 8.67, 11.445], [10.264, 0.127, 6.274], [8.041, 1.169, 9.638], [1.282, 3.586, 11.962], [6.183, 8.866, 11.783], [7.388, 3.731, 14.042], [5.998, 6.148, 12.21], [9.132, 2.937, 5.938], [0.816, 5.0, 5.861], [6.099, 10.469, 8.084], [2.083, 7.885, 10.282], [6.217, 2.586, 6.208], [9.75, 4.507, 8.327], [9.24, 3.895, 12.363], [9.269, 3.171, 7.542], [0.504, 5.069, 7.459], [4.152, 6.164, 6.15], [0.719, 6.55, 5.297], [4.061, 9.365, 10.557], [3.755, 4.588, 6.38], [0.991, 6.148, 11.927], [2.544, 9.824, 8.455], [3.454, 4.271, 7.944], [0.301, 8.642, 12.195], [7.463, 6.754, 8.466], [3.526, 2.758, 10.323], [5.357, 3.396, 12.112], [3.888, 0.28, 6.46], [4.923, 3.544, 5.882], [3.204, 8.65, 9.382], [9.679, 10.195, 7.737], [9.078, 0.482, 20.245], [2.714, 2.416, 21.751], [10.489, 2.407, 21.946], [4.118, 7.657, 22.241], [2.747, 0.659, 23.702], [7.998, 0.659, 23.702], [9.996, 2.711, 16.485], [0.494, 0.576, 16.37], [10.482, 5.904, 21.95], [7.992, 4.158, 23.717], [0.446, 2.274, 18.354], [6.189, 2.666, 17.993], [5.225, 4.35, 15.876], [3.766, 5.907, 18.157], [9.365, 4.154, 22.241], [2.742, 4.156, 23.712], [0.308, 0.652, 23.761], [0.713, 6.668, 19.152], [2.706, 5.902, 21.754], [8.738, 6.926, 17.358], [7.956, 5.902, 21.756], [8.028, 6.099, 19.05], [7.965, 2.418, 21.756], [10.489, 9.402, 21.942], [5.606, 9.526, 18.597], [6.427, 5.613, 17.841], [1.456, 2.407, 23.333], [7.995, 7.655, 23.706], [3.635, 7.763, 20.046], [5.554, 7.662, 23.771], [5.165, 7.574, 18.147], [10.078, 0.369, 18.623], [3.767, 0.739, 20.104], [8.26, 9.738, 18.19], [4.118, 4.158, 22.241], [6.707, 2.41, 23.338], [5.235, 9.406, 21.949], [4.881, 3.944, 19.978], [6.425, 10.296, 15.929], [8.693, 4.102, 16.722], [8.675, 1.466, 17.371], [1.922, 4.118, 19.924], [2.594, 7.768, 12.968], [0.304, 7.655, 23.766], [4.811, 4.204, 17.762], [5.558, 0.658, 23.764], [9.37, 7.653, 22.238], [5.551, 4.158, 23.77], [7.3, 9.44, 19.832], [4.124, 0.66, 22.237], [2.743, 7.655, 23.708], [6.702, 5.907, 23.341], [5.24, 2.411, 21.948], [6.622, 2.879, 20.033], [5.232, 5.91, 21.955], [2.727, 9.642, 19.52], [2.713, 9.405, 21.753], [2.445, 5.944, 19.651], [7.157, 4.825, 15.772], [7.876, 1.872, 12.402], [1.455, 9.402, 23.333], [3.313, 8.479, 17.499], [7.965, 9.405, 21.754], [2.206, 2.208, 19.503], [0.301, 4.154, 23.767], [9.375, 0.654, 22.236], [6.705, 9.407, 23.335], [6.647, 0.906, 19.775], [6.642, 7.443, 19.654], [1.451, 5.902, 23.337], [8.121, 4.212, 19.78], [6.824, 0.725, 17.613], [2.01, 0.5, 16.399], [5.999, 7.975, 16.416], [2.55, 0.461, 17.831], [2.483, 9.76, 15.636], [8.028, 6.421, 15.125], [1.235, 0.519, 20.019], [0.574, 8.98, 18.822], [3.13, 8.62, 16.172], [8.147, 8.655, 15.741], [3.473, 8.24, 13.87], [1.291, 3.653, 16.117], [3.09, 3.071, 17.63], [9.445, 2.371, 14.41], [3.474, 7.766, 15.171], [4.348, 9.179, 13.448], [6.834, 8.988, 15.98], [2.633, 1.745, 15.715], [9.281, 7.73, 19.974], [0.006, 7.825, 19.271], [8.495, 2.952, 13.379], [2.342, 2.942, 16.468], [8.353, 7.327, 16.093]]}, "structure_after_r2SCAN": {"cell_angstrom": [10.5, 10.5, 29.0], "elements": "O Si O O Si O O O O O O O Si Si O O Si Si O O Si O O O O O O Si Si O Si Si O Si Si Si O Si O O O Si Si O O O O O Si Si O O Si Si O O O O O O Si O O O O Si O O O O Si O O O O Hf O O Hf O O O O O O O Hf O O O O O O Hf O O O O Hf O O O Hf Hf O O Hf Hf O O O O O O O O Hf O Hf O Hf Hf O Hf O Hf O Hf O Hf Hf O Hf O O Hf O Hf Hf O O Hf O Hf P O O O O O O B O B O O O O O B O O B P B B", "tags": "1110101000100111000001001001111110110001010111110001001000010100101100101222221122111122212121221122121111222111111212221222212121112121222112111111111111111111111111", "positions_angstrom": [[3.438, 5.176, 12.372], [1.474, 7.691, 11.711], [10.059, 1.814, 11.111], [10.174, 3.996, 5.229], [4.694, 2.155, 11.23], [6.128, 1.006, 5.707], [5.7, 1.606, 10.138], [4.032, 7.667, 8.33], [0.287, 7.834, 7.545], [8.171, 8.088, 7.894], [4.524, 0.82, 12.123], [9.475, 1.37, 5.62], [5.433, 10.312, 6.601], [3.531, 4.213, 9.523], [9.722, 8.575, 9.882], [8.671, 10.147, 11.719], [9.619, 8.668, 8.295], [2.504, 10.096, 6.863], [2.319, 4.42, 5.608], [2.261, 8.677, 6.061], [0.765, 8.012, 6.0], [6.85, 7.058, 9.922], [1.303, 0.606, 6.49], [10.314, 9.224, 5.39], [8.355, 7.55, 11.942], [5.412, 8.695, 6.284], [7.575, 3.194, 5.531], [10.308, 3.4, 11.236], [4.756, 9.706, 11.944], [4.84, 4.988, 10.116], [6.798, 7.405, 11.499], [8.599, 1.127, 11.156], [10.204, 4.107, 9.809], [4.936, 7.294, 7.026], [4.942, 4.97, 11.756], [1.995, 4.994, 11.654], [6.409, 2.52, 7.833], [6.594, 1.3, 8.894], [6.242, 6.45, 7.473], [2.247, 5.011, 10.054], [8.523, 5.543, 8.453], [9.352, 8.722, 11.452], [10.264, 0.127, 6.274], [8.036, 1.155, 9.633], [1.201, 3.631, 12.004], [6.151, 8.876, 11.761], [7.234, 3.965, 13.842], [5.961, 6.162, 12.194], [9.132, 2.937, 5.938], [0.816, 5.0, 5.861], [6.099, 10.469, 8.084], [1.999, 7.87, 10.179], [6.217, 2.586, 6.208], [9.75, 4.507, 8.327], [9.079, 4.036, 12.145], [9.269, 3.171, 7.542], [0.504, 5.069, 7.459], [4.152, 6.164, 6.15], [0.719, 6.55, 5.297], [4.021, 9.329, 10.548], [3.755, 4.588, 6.38], [0.942, 6.181, 11.916], [2.544, 9.824, 8.455], [3.454, 4.271, 7.944], [0.291, 8.678, 12.171], [7.463, 6.754, 8.466], [3.483, 2.751, 10.287], [5.285, 3.406, 12.09], [3.888, 0.28, 6.46], [4.923, 3.544, 5.882], [3.176, 8.632, 9.363], [9.679, 10.195, 7.737], [8.807, 1.014, 19.816], [2.42, 2.98, 21.327], [10.195, 2.972, 21.521], [3.824, 8.221, 21.817], [2.453, 1.223, 23.278], [7.704, 1.224, 23.278], [9.793, 3.344, 16.21], [0.277, 1.096, 16.042], [10.188, 6.468, 21.526], [7.698, 4.722, 23.292], [0.215, 2.87, 17.994], [6.005, 3.272, 17.523], [4.962, 4.855, 15.452], [3.53, 6.471, 17.758], [9.071, 4.719, 21.817], [2.448, 4.72, 23.287], [0.014, 1.217, 23.336], [0.394, 7.187, 18.686], [2.412, 6.466, 21.33], [8.444, 7.552, 16.848], [7.662, 6.466, 21.331], [7.826, 6.635, 18.532], [7.671, 2.982, 21.331], [10.195, 9.966, 21.518], [5.393, 10.078, 18.168], [6.193, 6.145, 17.381], [1.162, 2.971, 22.909], [7.701, 8.219, 23.282], [3.387, 8.312, 19.664], [5.26, 8.226, 23.347], [4.921, 8.133, 17.752], [9.833, 0.929, 18.207], [3.519, 1.3, 19.69], [8.033, 10.314, 17.713], [3.824, 4.723, 21.816], [6.413, 2.974, 22.914], [4.941, 9.971, 21.525], [4.668, 4.473, 19.522], [6.118, 10.885, 15.5], [8.541, 4.785, 16.433], [8.44, 2.078, 16.997], [1.777, 4.701, 19.462], [2.685, 7.813, 12.726], [0.01, 8.22, 23.342], [4.536, 4.756, 17.351], [5.264, 1.223, 23.339], [9.076, 8.217, 21.814], [5.257, 4.722, 23.346], [7.093, 9.985, 19.372], [3.83, 1.224, 21.813], [2.449, 8.219, 23.284], [6.408, 6.472, 22.917], [4.946, 2.975, 21.524], [6.405, 3.434, 19.587], [4.938, 6.474, 21.53], [2.453, 10.2, 19.128], [2.419, 9.97, 21.328], [2.169, 6.551, 19.217], [6.904, 5.274, 15.432], [7.761, 1.98, 12.323], [1.161, 9.967, 22.909], [2.983, 9.046, 17.254], [7.671, 9.97, 21.33], [1.997, 2.764, 19.09], [0.007, 4.718, 23.343], [9.081, 1.219, 21.812], [6.411, 9.971, 22.911], [6.41, 1.47, 19.304], [6.439, 7.977, 19.169], [1.157, 6.466, 22.913], [7.903, 4.78, 19.359], [6.583, 1.304, 17.176], [1.787, 1.023, 16.017], [5.621, 8.573, 15.981], [2.348, 1.039, 17.442], [2.255, 10.247, 15.293], [7.587, 6.913, 14.694], [0.978, 1.092, 19.599], [0.328, 9.53, 18.426], [2.77, 9.1, 15.928], [7.753, 9.184, 15.19], [3.331, 8.377, 13.763], [1.091, 4.185, 15.651], [2.862, 3.598, 17.172], [9.32, 2.668, 14.241], [3.008, 8.081, 15.063], [4.31, 9.246, 13.441], [6.469, 9.561, 15.507], [2.403, 2.234, 15.277], [9.008, 8.302, 19.521], [-0.266, 8.373, 18.83], [8.334, 3.156, 13.212], [2.128, 3.454, 16.004], [7.976, 7.875, 15.596]]}, "run_times": ["melt and quench of 2 cells with the learned potential PET-MAD, 64 runs (166 atoms): 1,981 to 5,864 s each on 4 vCPUs (AMD EPYC, Intel Xeon).", "r²SCAN relaxation, 127 runs (166 atoms): 99 to 917 s each on 16 vCPUs (AMD EPYC, Intel Xeon).", "HSE06 single point, 4 runs (166 atoms): 399 to 1,049 s each on 16 vCPUs (AMD EPYC, Intel Xeon)."]}